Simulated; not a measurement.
{"formula": "BaSrGa2Ge2", "space_group": "P6_3/mmc", "property": "optical response and colour of a metal", "method": {"name": "r²SCAN", "program": "dft", "known_error": "In our tests on 21 metals, its reflectance near 633 nm missed the measured one by 4 percentage points in the median, but by 19 to 28 in copper, TiN and AuAl₂, and in an earlier test by 38 in VN."}, "notes": ["The spectrum is that of independent particles, without local fields or spin–orbit coupling. The free electrons' damping isn't calculated, but taken as 0.1 eV. The transitions between bands are smeared by 0.1 eV, and their lifetimes, which would smooth peaks and dips, are left out.", "A reflectance is a flat surface's at normal incidence, and the colour is that of its mirror reflection in daylight. They and ε are means over polarisations. The film is free-standing and has that mean ε, and the sunlight is AM1.5G. The sphere is far smaller than the wavelength, and a value for a range is a mean over photon energy.", "The lowest plasmon is taken as the first energy at which ε₁ rises through zero with an ε₂ under 2, or under 5 if that zero is sharp. The strongest peak of energy loss can lie far higher. Over 8 eV ε₁ often grazes zero, so the plasmon can be many eV wide, and another zero could have counted. Its energy hasn't been tested against measurement."], "structure": {"cell": {"a": 4.284, "c": 19.925}, "sites": [["Ba", "2b", 0, 0, 0.25], ["Sr", "2a", 0, 0, 0], ["Ga", "4f", "1/3", "2/3", 0.1341], ["Ge", "4f", "1/3", "2/3", 0.6082]], "relaxed_in": "r²SCAN", "starting_structure": "a calculated one from the Open Quantum Materials Database"}, "values": {"unscreened_plasma_energy_of_free_electrons_eV": 3.17, "least_unscreened_plasma_energy_over_polarisations_eV": 3.08, "polarisation_of_plasmon_and_onset": "none, as they are those of the mean ε", "lowest_plasmon_eV": 11.7, "interband_onset_eV": null, "reflectance_percent": {"450 nm": 43, "550 nm": 42, "633 nm": 40, "650 nm": 39}, "permittivity_at_633_nm": {"ε1": 11, "ε2": 13}, "interband_ε2": {"0.5 eV": 12, "0.75 eV": 10, "1 eV": 9.2, "1.25 eV": 9.2, "1.5 eV": 9.4, "2 eV": 13, "3 eV": 14, "5 eV": 6.6}, "colour_CIELAB": {"L*": 70, "a*": -1, "b*": -2, "C*": 2}, "sunlight_absorbed_by_an_opaque_piece_percent": 57, "daylight_through_a_10_nm_film_percent": 27, "width_of_hyperbolic_range_eV": 0.0, "absorption_of_a_small_sphere_in_water_um2_per_um3": {"400 to 700 nm": 11, "700 to 1350 nm": 8.0}, "mean_interband_ε2_from_800_to_2500_nm": 9.6}, "ground_state": {"method": "r²SCAN", "program": "dft", "energy_above_hull_meV_per_atom": 1, "magnetic_order": "none"}, "notes_on_the_results": {"notes": ["The free electrons' plasma energy is 3.17 eV (3.1 across c and 3.3 along c). The mean ε₁ first rises through zero at 0.80 eV, but with an ε₂ of 12 that is too damped to count as a plasmon. The lowest zero that is sharp, or has little loss, is the plasmon at 11.70 eV.", "Up to 8 eV, the mean ε₂ of the transitions between bands has a local peak of 18 at 2.4 eV. It is already over 1 at 0.3 eV, the lowest energy that is looked at, so no onset is given. A clear window, in which it stays under 1 just above the plasmon, is looked for only where the plasmon lies under 5 eV.", "At 633 nm, by axis, ε is 13 + 16i across c and 5.2 + 7.4i along c. Depending on the polarisation, it reflects 45% across c and 31% along c, a contrast of 14 points.", "Between 0.5 and 5 eV, a small sphere of it in water absorbs with its most prominent peak at 1.12 eV, where its cross-section for each volume is 12 μm² per μm³ and ε is −3.5 + 4.3i for the polarisation that absorbs most. By 5 eV that cross-section has risen further, to 75. The sphere's plasmon needs ε₁ near −3.5 and a small ε₂.", "From 2.87 eV to 5.63 eV, ε₁ is negative for one polarisation and positive for another, and that is the widest of several such stretches. But to count as hyperbolic it has to be larger in size than ε₂ in both, and no such range is 0.05 eV wide. Within that stretch it comes nearest at 4.29 eV, where ε is −5.5 + 11i across c and 5.0 + 9.9i along c."]}, "run_times": {"this_property": ["r²SCAN single point with independent-particle optics (12 atoms, 300 k-points, 183 bands, k·p interpolation between the k-points): 1.9 min on 4 vCPUs (AMD EPYC)."]}}